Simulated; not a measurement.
{"formula": "Ag2InGaTe4", "space_group": "I-42m", "property": "relaxed structure and formation energy", "method": {"name": "r²SCAN+rVV10", "program": "dft", "known_error": "On compounds with a large volume per atom in our tests, it missed measured formation enthalpies by 0.06 eV per atom and volumes by 1.7% on average. Its competing phases and elements may have used any of our builds. Put on one zero, their energies agreed within 0.13 meV per atom in nine of ten, but about one magnetic run in fifty ended in another state."}, "notes": ["A learned potential took the relaxation's first steps, and DFT finished it. No distortion of lower symmetry was looked for, except any that an order of spins or orbitals brings, so the crystal may be unstable against one.", "The hull is built from a list of measured and predicted phases of these elements, in the same method. Most of those were relaxed by a learned potential and then loosely by DFT, which in a few left the potential's cell as it was.", "In our tests the cohesive energies of 22 transition metals missed by 0.4 eV per atom on average, and a compound carries its elements' errors in proportion.", "The formation energy is relative to fcc Ag, fcc In, α-Ga and trigonal Te.", "r²SCAN+rVV10 puts Cu's and Ag's filled d levels too high, so such a compound's gap is typically 0.6 to 1.1 eV too narrow, and can close.", "With spin–orbit coupling a gap in r²SCAN+rVV10 is usually too narrow, so it needn't be nearer the real one than the gap without."], "caution": "Some of these results are doubtful; see the notes after them.", "values": {"formation_energy_eV_per_atom": -0.295, "energy_above_hull_meV_per_atom": 18, "cohesive_energy_eV_per_atom": 3.05, "band_gap_eV": 0.2, "gap_is_direct": true, "least_direct_gap_eV": 0.2, "density_g_per_cm3": 5.96, "volume_Å3_per_atom": 31.73, "magnetic_order": "none", "formation_energy_with_spin_orbit_eV_per_atom": -0.289, "band_gap_with_spin_orbit_eV": 0.0, "states_at_fermi_level_with_spin_orbit_per_eV_per_atom": 0.003, "dimensions_of_bonding": 3, "is_polar": false, "nearest_neighbours_Å": {"Ga–Te": 2.64, "Ag–Te": 2.75, "In–Te": 2.82}, "neighbours": {"Ag": "4 Te at 2.75 Å [AgTe₄ tetrahedron]", "In": "4 Te at 2.82 Å [InTe₄ tetrahedron]", "Ga": "4 Te at 2.64 Å [GaTe₄ tetrahedron, angles 105 to 112°]", "Te": "1 Ga at 2.64 Å, 2 Ag at 2.75 Å and 1 In at 2.82 Å"}, "lowest_mixture_of_other_formulas": [{"formula": "AgGaTe2", "space_group": "I-42d", "share_of_atoms": 0.5, "formation_energy_eV_per_atom": -0.301, "structure_is_from": "the Materials Project"}, {"formula": "AgInTe2", "space_group": "I-42d", "share_of_atoms": 0.5, "formation_energy_eV_per_atom": -0.325, "structure_is_from": "the Materials Project"}], "energy_above_that_mixture_meV_per_atom": 18}, "measured": ["Measured on AgGa0.5In0.5Te2 (alloy, I-42d): band gap 1.12 eV (film, 295 K, optical absorption edge).", "Measured on AgGa0.5In0.5Te2 (alloy, I-42d): band gap 1.16 eV (film, 295 K, optical absorption edge).", "Measured on AgGa0.5In0.5Te2 (alloy, I-42d): band gap 1.14 eV (film, optical absorption)."], "structure": {"cell": {"a": 6.249, "c": 12.999}, "sites": [["Ag", "4d", 0, 0.5, 0.25], ["In", "2a", 0, 0, 0], ["Ga", "2b", 0, 0, 0.5], ["Te", "8i", 0.2372, 0.2372, 0.3763]], "relaxed_in": "r²SCAN+rVV10", "before_relaxation": {"source": "a calculated one from the Alexandria database", "space_group": "I-42m", "cell": {"a": 6.368, "c": 13.115}, "sites": [["Ag", "4d", 0, 0.5, 0.25], ["In", "2a", 0, 0, 0], ["Ga", "2b", 0, 0, 0.5], ["Te", "8i", 0.2375, 0.2375, 0.3755]]}}, "notes_on_the_results": {"notes": ["The values with spin–orbit coupling rest on a further run, with no atom moved. All the others leave it out. The states at the Fermi level that it has with the coupling are averaged over about 0.1 eV, and the mesh of k-points doesn't resolve so few.", "With a gap as narrow as this crystal's, r²SCAN+rVV10 can put the wrong valley lowest, as it does in Ge.", "Through its 4 Te, Ag shares corners with 4 Ag (Ag–Te–Ag 107°), 4 In and 4 Ga. Through its 4 Te, In shares corners with 8 Ag and 4 Ga. Through its 4 Te, Ga shares corners with 8 Ag and 4 In.", "Another structure of this formula, one from the Materials Project in space group I-4, lies 17 meV per atom below the crystal. That structure has a formation energy of −0.312 eV per atom and 31.8 Å³ per atom, and is listed with 8 atoms in its primitive cell. On its own mesh of k-points, that structure's gap is 0.7 eV in r²SCAN+rVV10 (a full calculation, which looks between those k-points, may find it up to 1 eV narrower, or closed).", "No moments survive from a start with parallel spins.", "The band gap is direct, at Γ.", "With spin–orbit coupling any gap is at most 0.02 eV."]}, "run_times": {"relaxation_and_ground_state": ["The learned potential PET-MAD, first guess at the structure, which DFT may not use (8 atoms): 13 s on 4 vCPUs (Intel Xeon).", "r²SCAN+rVV10 single point, 6 runs (8 atoms): from 6 s (75 k-points) to 31 s (6×6×6 k-mesh) on 4 vCPUs (Intel Xeon), summing to 1.8 min.", "r²SCAN+rVV10 relaxation (8 atoms, 75 k-points, 5 steps): 24 s on 4 vCPUs (Intel Xeon).", "r²SCAN+rVV10 single point with band energies (8 atoms, 5×5×5 k-mesh, bands at 61 k-points): 15 s on 16 vCPUs (Intel Xeon).", "r²SCAN+rVV10 single point with band energies, 3 runs (8 atoms, 5×5×5 k-mesh): from 10 s (bands at 10 k-points) to 20 s (bands at 11 k-points) on 4 vCPUs (Intel Xeon), summing to 47 s.", "r²SCAN+rVV10+SOC single point with band energies (8 atoms, 75 k-points, bands at 9 k-points): 12 s on 16 vCPUs (Intel Xeon).", "r²SCAN+rVV10+SOC single point with density of states (8 atoms, 75 k-points, 600-point k-mesh for the density of states): 66 s on 16 vCPUs (AMD EPYC).", "Together these used 38 vCPU-minutes."]}}